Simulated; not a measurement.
{"formula": "ScWN3", "space_group": "R3c", "property": "point defect", "of": {"defect": "Mg on Sc's site"}, "method": {"name": "HSE06 supercell at one k-point, with the atoms held where r²SCAN left them after a search in PBEsol, and corrected for its size", "program": "VASP 6.6.1, with our DFT code for the band gap and the permittivities, and pydefect 0.10.1 for the correction"}, "notes": ["Charges from +3 to −1 were calculated, in a supercell of 80 atoms whose images lie 10.6 Å apart. There, at one mean-value k-point, away from Γ, VASP relaxed 16 defect structures with PBEsol, and then, with r²SCAN, the best at each charge that the defect held. A relaxation stops, often at its first step in the second functional, once it is predicted to gain under 4 meV more in the first or 8 meV in the second, and that gain is counted. One that runs out of steps may have up to 50 meV left. The size correction (after Kumagai and Oba) uses a static permittivity of 23 to 90 by axis.", "This Mg has no valence electron left to give once the defect's charge is −1, so at +3 the further holes are on the host's atoms. Only the nearest neighbours are listed, so longer bonds may be left out.", "The remaining notes are on the crystal's structure and ground state.", "The gap in r²SCAN is typically 20 to 30% too narrow, by our tests.", "With spin–orbit coupling a gap in r²SCAN is usually too narrow, so it needn't be nearer the real one than the gap without."], "caution": "Some of these results are doubtful; see the notes after them.", "values": {"host_band_gap_eV": 2.44, "stable_charges": [3, -1], "transition_levels": [{"charges": "+3/-1", "above_valence_band_eV": 1.17, "below_conduction_band_eV": 1.27}]}, "structure": {"cell": {"a": 5.318, "c": 14.16}, "sites": [["Sc", "6a", 0, 0, 0], ["W", "6a", 0, 0, 0.2207], ["N", "18b", 0.0545, 0.3402, 0.2782]], "relaxed_in": "r²SCAN", "starting_structure": "a calculated one from the Alexandria database"}, "ground_state": {"method": "r²SCAN", "program": "our DFT code", "energy_above_hull_meV_per_atom": 49, "magnetic_order": "none"}, "notes_on_the_results": {"notes": ["VASP then ran HSE06 on four of the defect's structures and on the perfect cell, with the atoms held. Those are the states that were stable in r²SCAN or might become so, and the hybrid hasn't tested any other charge. The valence-band top is the perfect cell's highest level, moved by r²SCAN's step from its k-point to the true top, and the gap of 2.4 eV is HSE06's by our DFT code. These values leave out spin–orbit coupling, which narrows the ground state's gap by 0.11 eV.", "As the Fermi level rises through the gap, the defect's charge goes from +3 to −1. (+3/−1) lies 1.17 eV above the valence-band top and 1.27 eV below the conduction-band bottom. It takes more than one electron at once (negative U), and there the charge +2 lies 0.67 eV higher, +1 lies 1.30 eV higher and 0 lies 1.16 eV higher by a hydrogen-like estimate.", "Counting from the valence-band top, the study from r²SCAN's energies, in the same gap, has (+3/−1) at 1.03 eV.", "At a charge of −1, it has 6 N at 2.17 to 2.30 Å, where Sc had 6 N at 2.19 to 2.27 Å. At a charge of +3, it has 5 N at 2.00 to 2.39 Å, where Sc had 6 N at 2.19 to 2.27 Å (of which 1 N is now 2.85 Å away), and lies 0.6 Å off the site, and one N atom has moved 1.8 Å off its site, and two N have formed a bond of 1.24 Å.", "At a charge of +3, HSE06 leaves a force of 2.2 eV/Å, net of any in the perfect cell, on an atom, so that state might gain up to some tenths of an eV by relaxing.", "HSE06 often makes so wide a gap too narrow, by a few tenths of an eV or, in the widest, by over 2 eV, so levels may lie further from one edge or both than is given, and one just inside the true gap may be missed."], "on_the_method": {"known_error": "Only two deep acceptors' levels were checked, which were 0.06 and 0.13 eV deeper than measured."}}, "run_times": {"this_property": ["Our DFT code, r²SCAN single point (10 atoms, 108 k-points): 9 s on 4 vCPUs (AMD EPYC).", "Our DFT code, HSE06 single point with band energies (10 atoms, 108 k-points, bands at 4 k-points): 41 s on 16 vCPUs (AMD EPYC).", "Our DFT code, r²SCAN single point with band energies (10 atoms, 196 k-points, bands at 4 k-points): 10 s on 4 vCPUs (AMD EPYC).", "Our DFT code, r²SCAN DFPT Γ-point phonons, permittivity and Born charges with their ground state (10 atoms, 5×5×5 k-mesh, further k-points of its own for the field's response): 23 s on 16 vCPUs (AMD EPYC).", "pydefect, finite-size charge corrections, 22 runs: 2 to 3 s each on 4 vCPUs, summing to 46 s.", "Its runs, timed or not, include those on the perfect crystal, and the semilocal search for the defect's structures."]}}